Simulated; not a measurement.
{"formula": "LaPu2F11", "space_group": "Ibam", "property": "magnetic ordering temperature, exchange couplings and magnons", "method": {"name": "r²SCAN+U (U = 1 eV on Pu) fit to collinear orders' energies, with a classical Monte Carlo", "program": "The DFT code and UppASD 6.0.2", "known_error": "Our tests had too few crystals with such spins to give its error."}, "notes": ["The couplings are from the energies of collinear orders, with the relaxed crystal held. 13 runs were made, in cells of up to 56 atoms. The k-meshes have 12 to 27 points.", "The Curie–Weiss temperature is much rougher than an ordering temperature, and can have the wrong sign where couplings compete.", "With the same couplings, quantum spins S would have mean-field and Curie–Weiss temperatures (S + 1)/S times as large as these classical ones.", "With a U the couplings and magnons may still be too strong. Classical spins order too low, which can hide that in the temperature.", "The remaining notes are on the crystal's structure and ground state.", "With spin–orbit coupling a gap in r²SCAN+U is usually too narrow, so it needn't be nearer the real one than the gap without.", "r²SCAN+U can choose the wrong magnetic order, or give one to a crystal that really has none."], "caution": "Some of these results are doubtful; see the notes after them.", "structure": {"cell": {"a": 8.332, "b": 10.65, "c": 11.297}, "sites": [["La", "4a", 0, 0, 0.25], ["Pu", "8j", 0.1422, 0.3193, 0], ["F", "4d", 0.5, 0, 0], ["F", "8j", 0.1313, 0.7149, 0], ["F", "16k", 0.0902, 0.1796, 0.1367], ["F", "16k", 0.2286, 0.0701, 0.3675]], "relaxed_in": "r²SCAN+U (U = 1 eV on Pu)", "starting_structure": "a calculated one from the Alexandria database"}, "values": {"neel_temperature_K": null}, "ground_state": {"method": "r²SCAN+U", "program": "dft", "energy_above_hull_meV_per_atom": 49, "magnetic_order": "antiferromagnetic"}, "notes_on_the_results": {"notes": ["Because of the f moments of Pu, none of the figures below is given as a value.", "They are fitted to E = −Σ J e·e over pairs of unit vectors, so a positive J favours parallel spins. There are 7 couplings, out to 7.1 Å, which take in those of longer bonds. Of the couplings, 3 are too small to tell from none, and taken as none. The fit misses the energies by 0.01 meV per spin, where those energies span 2.1 meV per spin. The spins are Pu 4.0 μB, by the orders' net moments. Spin–orbit coupling is left out, and the functional describes the f moments of Pu badly, so what follows may be far from the truth.", "The chief couplings in meV, each with the first atom's number of such neighbours and how their spins lie: Pu–Pu −0.15 (2 at 4.42 Å, opposed), −1.73 (1 at 4.52 Å, opposed), +0.01 (2 at 6.11 Å, opposed), +0.01 (2 at 6.13 Å, parallel).", "All of one atom's couplings add up to: Pu +2.03 meV. In such a sum each counts as positive where it favours this order. In the model, parallel spins lie 2.0 meV per spin above this order, with the structure held.", "In the model this order is stable against every small turn, so no spiral, canting or other order lies lower.", "In a classical Monte Carlo (UppASD) it orders at 1.1 K, against 7.8 K in mean field. In one direction its order has next to no stiffness, since its layers or chains are hardly coupled or since couplings cancel, and a lone layer or chain of such spins never quite orders. So the Monte Carlo's figure is only an estimate: the temperature at which the order spreads across the finite sample that was simulated, or across one of its layers. Whether and where the real crystal orders would depend on its anisotropy and on quantum fluctuations, which are left out. The Curie–Weiss temperature is −7.7 K for these classical spins.", "Magnons, by UppASD's linear spin-wave theory without anisotropy: their band is 0.74 meV wide, and long waves travel at 0.28 km/s in the fastest direction and 0.02 in the slowest.", "The remaining notes are on the crystal's structure and ground state.", "The ground state's moments on plutonium are the spins alone, without the orbital moments that spin–orbit coupling brings. The real moments on plutonium, and their order, may be quite different, or they may vanish."]}, "run_times": {"this_property": ["r²SCAN+U single point, 3 runs (28 atoms, 3×3×3 k-mesh, spin-polarised): 2.7 to 4.3 min each on 4 vCPUs (Intel Xeon), summing to 10 min.", "r²SCAN+U single point, 10 runs (spin-polarised): from 51 s (28 atoms, 3×3×3 k-mesh) to 2.9 min (56 atoms, 12 k-points) on 16 vCPUs (Intel Xeon), summing to 18 min.", "UppASD, classical Heisenberg Monte Carlo temperature scan with the model's ground state and spin waves (4 spins and 14 couplings per cell, supercells of some thousands of spins): 21 s on 16 vCPUs (Intel Xeon).", "Together these used 5.7 vCPU-hours."]}}